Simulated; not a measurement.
{"formula": "Ba3U2O7", "space_group": "C2", "property": "refractive index and optical absorption", "method": {"name": "r²SCAN+U by independent particles, moved to HSE06's gap, without excitons, local fields, phonons or spin–orbit coupling", "program": "dft", "known_error": "We have no test on magnets, and in our tests on 54 other crystals with direct gaps over 1.2 eV, it missed the refractive index measured below the gap by 3% on average."}, "notes": ["In a magnet one shift for all transitions is crude, and those within an ion's own shell, which colour many such crystals, are missing. With uranium, spin–orbit coupling could lower the edge by anything from almost nothing to about 1.2 eV, and no value from this spectrum is corrected for that. If p, d or f levels of uranium form a band edge, spin–orbit coupling mixes them, which can brighten a weak or forbidden transition, though not one that parity forbids. r²SCAN+U misplaces the f levels of uranium, so the transitions from or to them are unreliable.", "Spin–orbit coupling, which is left out, splits a partly filled f shell, and may change the gap and this spectrum markedly.", "The onsets share the error of HSE06's gap. We have no test on such magnets, and in our tests on four magnetic dioxides of actinides HSE06 missed the measured gap by 0.3 eV on average.", "Coordinates of k are in the reciprocal axes of the conventional cell.", "The remaining notes are on the crystal's structure and ground state.", "The ground state's moments on uranium are the spins alone, without the orbital moments that spin–orbit coupling brings. The real moments on uranium, and their order, may be quite different, or they may vanish.", "An order of f orbitals can distort a crystal far more here than it really does.", "In our tests on UO₂, CeO₂ and CeF₃, the gap in r²SCAN+U was about 1 to 3 eV too narrow (against the measured gaps in Chen and Kaltsoyannis, J. Phys. Chem. C 126, 11426, 2022; Lukens et al., Chemical Science, 2023; and Itoh et al., Journal of Luminescence, 2009).", "With spin–orbit coupling a gap in r²SCAN+U is usually too narrow, so it needn't be nearer the real one than the gap without.", "r²SCAN+U can choose the wrong magnetic order, or give one to a crystal that really has none."], "caution": "The crystal's structure or ground state is in some doubt; see the notes after the results.", "structure": {"cell": {"a": 22.712, "b": 4.489, "c": 4.484, "beta": 101.13}, "sites": [["Ba", "2a", 0, 0, 0], ["Ba", "4c", 0.187, 0.9376, 0.1707], ["U", "4c", 0.1005, 0.4501, 0.6002], ["O", "2b", 0, 0.407, 0.5], ["O", "4c", 0.0975, 0.4316, 0.0992], ["O", "4c", 0.0998, 0.9491, 0.6071], ["O", "4c", 0.2002, 0.4727, 0.7297]], "relaxed_in": "r²SCAN+U (U = 1 eV on uranium)", "starting_structure": "a calculated one from the Alexandria database"}, "values": {"refractive_index_at_long_wavelengths": 2.08, "electronic_permittivity": 4.31, "refractive_index_at_589_nm": 2.29, "refractive_index_at_589_nm_by_polarisation": {"nearly perpendicular to the bc plane": 2.23, "at 8° from c": 2.31, "along b": 2.34}, "birefringence_at_long_wavelengths": 0.014, "birefringence_at_589_nm": 0.116, "abbe_number": null, "onset_of_direct_absorption_at_1_per_μm_eV": 2.06, "onset_above_band_gap_eV": 0.42, "onset_of_direct_absorption_at_10_per_μm_eV": 5.65, "direct_absorption_at_589_nm_per_μm": 1.8, "efficiency_of_an_ideal_solar_cell_0.5_μm_thick_by_direct_absorption_percent": 18.5}, "ground_state": {"method": "r²SCAN+U", "program": "dft", "energy_above_hull_meV_per_atom": 42, "magnetic_order": "ferromagnetic", "kind_of_order_is_decided_in_this_method": false}, "notes_on_the_results": {"notes": ["Every transition is moved up by 0.64 eV, which makes the least direct gap 1.65 eV, as in HSE06. That is also its band gap.", "The transition across r²SCAN+U's least direct gap, at the zone-boundary point k = (1, 0, 0), is forbidden or nearly so: its Kane energy 2|p|²/m is under 0.01 eV. No transition at that point up to 3.0 eV higher has a mean Kane energy of 1 eV.", "Direct absorption that is under 1 per μm, but can still matter in a thick piece, begins at the least direct gap of 1.65 eV.", "The polarisations' onsets lie close together: their spread, from where one reaches 1 per μm to where all do, is 0.07 eV.", "Up to 9 eV, the mean ε₂, smoothed by 0.1 eV, has peaks of 1.3 at 2.7 eV and 6.6 at 8.0 eV.", "Light of 589 nm lies above the direct gap, so the index there is the real part of a complex one, which we haven't tested and which can change fast with the wavelength. The mean index doesn't rise from 656 nm to 486, where it is 2.21 and 2.18, so it has no Abbe number.", "Sunlight (AM1.5G) offers 24.2 mA/cm² above the band gap of 1.65 eV, of which a film 500 nm thick on a mirror, with no reflection at its front, absorbs 15.1. With only the radiative loss of a perfect absorber with that gap, a film's efficiency would be 18.5%.", "The remaining notes are on the crystal's structure and ground state.", "The crystal's relaxation began in space group I4/mmm with 12 atoms in the primitive cell, and didn't keep that symmetry.", "The magnetic order is undecided, since the lowest states are too close to rank with confidence."]}, "run_times": {"this_property": ["HSE06 single point with band energies, 2 runs (12 atoms, 35 k-points, bands at 5 k-points, spin-polarised): 5.1 to 12 min each on 16 vCPUs.", "PBEsol+U single point, 2 runs (12 atoms, 20 k-points, spin-polarised): 41 s to 2.6 min each on 4 vCPUs (Intel Xeon).", "PBEsol+U search for the lowest filling of the orbitals (12 atoms, 20 k-points, spin-polarised, light settings): 3.0 min on 4 vCPUs (Intel Xeon).", "r²SCAN+U single point with independent-particle optics, 2 runs (12 atoms, 200 k-points, spin-polarised): 2.2 min (1 k-point for the optics, 56 empty bands) and 16 min (84 empty bands, k·p interpolation between the k-points) on 16 vCPUs.", "Together these used 9.9 vCPU-hours."]}}